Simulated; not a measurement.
{"formula": "Cs2NaPCl6", "space_group": "Fm-3m", "property": "effective masses", "method": {"name": "r²SCAN+rVV10 without spin–orbit coupling or phonons, as the bare bands' conductivity masses, averaged over each edge's carriers at 300 K", "program": "The DFT code and BoltzTraP2 26.3.1", "known_error": "In our tests against HSE06 with spin–orbit coupling, r²SCAN's mean masses were 8% off for the electrons of 12 semiconductors and 13% off for the holes of nine, which were mostly too light."}, "notes": ["The distance to the next band is the least at one k-point, among the states within 0.1 eV of the edge.", "The remaining notes are on the crystal's structure and ground state.", "The gap of a halide in r²SCAN+rVV10 is typically 25 to 35% too narrow, by our tests."], "structure": {"cell": {"a": 10.309}, "sites": [["Cs", "8c", 0.25, 0.25, 0.25], ["Na", "4a", 0, 0, 0], ["P", "4b", 0.5, 0.5, 0.5], ["Cl", "24e", 0.2651, 0, 0]], "relaxed_in": "r²SCAN+rVV10", "starting_structure": "a calculated one from the Alexandria database"}, "values": {"electron_mass_mₑ": 0.58, "electron_density_of_states_mass_mₑ": 1.4, "effective_density_of_conduction_states_at_300_K_per_cm3": 4.3e+19, "conduction_bottom_at": "L", "distance_to_the_next_conduction_band_eV": 0.92, "hole_mass_mₑ": 2.5, "hole_density_of_states_mass_mₑ": 8.5, "effective_density_of_valence_states_at_300_K_per_cm3": 6.2e+20, "valence_top_at": "W", "distance_to_the_next_valence_band_eV": 1.03}, "ground_state": {"method": "r²SCAN+rVV10", "program": "dft", "energy_above_hull_meV_per_atom": 33, "magnetic_order": "none"}, "run_times": {"this_property": ["r²SCAN+rVV10 single point with band energies (10 atoms, 4×4×4 k-mesh, bands at 16 k-points): 16 s on 4 vCPUs (Intel Xeon).", "r²SCAN+rVV10 single point with band energies, 4 runs (10 atoms, 4×4×4 k-mesh): from 9 s (bands at 89 k-points) to 17 s (bands at 320 k-points) on 16 vCPUs (Intel Xeon), summing to 49 s.", "BoltzTraP2, band interpolation and Boltzmann transport (10 atoms, 2 bands, 276 irreducible k-points): 4 s on 4 vCPUs (AMD EPYC).", "Together these used 14 vCPU-minutes."]}}